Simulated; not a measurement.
{"formula": "KTlMoCl6", "space_group": "P-31c", "property": "refractive index and optical absorption", "method": {"name": "r²SCAN+U+rVV10 by independent particles, moved to HSE06's gap, without excitons, local fields, phonons or spin–orbit coupling", "program": "dft", "known_error": "We have no test on magnets, and in our tests on 54 other crystals with direct gaps over 1.2 eV, it missed the refractive index measured below the gap by 3% on average."}, "notes": ["In a magnet one shift for all transitions is crude, and those within an ion's own shell, which colour many such crystals, are missing. With Tl, spin–orbit coupling could lower the edge by anything from almost nothing to about 1.2 eV, and no value from this spectrum is corrected for that. If p, d or f levels of Tl form a band edge, spin–orbit coupling mixes them, which can brighten a weak or forbidden transition, though not one that parity forbids, and can shrink the spread between polarisations.", "Spin–orbit coupling, which is left out, may change the gap and this spectrum.", "The onsets share the error of HSE06's gap. In our one test on a magnet of a 4d or 5d metal HSE06's gap was about 2 eV wider than the measured one, and in 44 magnetic insulators of 3d metals it missed by 0.7 eV on average.", "Coordinates of k are in the reciprocal axes of the conventional cell.", "The remaining notes are on the crystal's structure and ground state.", "r²SCAN+U+rVV10 can choose the wrong magnetic order, or give one to a crystal that really has none."], "caution": "Some of these results are doubtful; see the notes after them.", "structure": {"cell": {"a": 7.46, "c": 11.398}, "sites": [["K", "2c", "1/3", "2/3", 0.25], ["Tl", "2b", 0, 0, 0], ["Mo", "2d", "2/3", "1/3", 0.25], ["Cl", "12i", 0.0696, 0.4049, 0.6283]], "relaxed_in": "r²SCAN+U+rVV10 (U = 2.7 eV on Mo)", "starting_structure": "a calculated one from the Alexandria database"}, "values": {"refractive_index_at_long_wavelengths": 1.93, "electronic_permittivity": 3.74, "refractive_index_at_589_nm": 2.08, "refractive_index_at_589_nm_by_polarisation": {"across c": 2.06, "along c": 2.11}, "birefringence_at_long_wavelengths": 0.023, "birefringence_at_589_nm": 0.046, "abbe_number": null, "onset_of_direct_absorption_at_1_per_μm_eV": 2.22, "onset_above_band_gap_eV": 0.76, "onset_of_direct_absorption_at_10_per_μm_eV": 2.93, "direct_absorption_at_589_nm_per_μm": 0.16, "efficiency_of_an_ideal_solar_cell_0.5_μm_thick_by_direct_absorption_percent": 14.9}, "ground_state": {"method": "r²SCAN+U+rVV10", "program": "dft", "energy_above_hull_meV_per_atom": 87, "magnetic_order": "antiferromagnetic", "kind_of_order_is_decided_in_this_method": false}, "notes_on_the_results": {"notes": ["Every transition is moved up by 0.36 eV, which makes the least direct gap 1.59 eV, as in HSE06. The band gap in HSE06 is 1.46 eV, and without phonons nothing is absorbed between the two.", "The transition across r²SCAN+U+rVV10's least direct gap, at a point near k = (0.33, 0.33, 0.17), is forbidden or nearly so: its Kane energy 2|p|²/m is under 0.01 eV. No transition at that point up to 3.0 eV higher has a mean Kane energy of 1 eV.", "Direct absorption that is under 1 per μm, but can still matter in a thick piece, begins at the least direct gap of 1.59 eV.", "Some polarisation reaches 1 per μm at 1.64 eV, but from 1.89 to 2.22 eV none does, and only at 2.22 eV do they all. By axis, it is first reached at 1.64 eV across c and 2.22 eV along c. In between, the strongest absorption falls back to 0.14 per μm, at 1.95 eV.", "Up to 9 eV, the mean ε₂, smoothed by 0.1 eV, has 6 peaks, of which the lowest in energy and the most prominent are 0.65 at 2.4 eV, 1.8 at 3.1 eV, 3.9 at 5.4 eV and 4.5 at 6.8 eV.", "Light of 589 nm lies above the direct gap, so the index there is the real part of a complex one, which we haven't tested and which can change fast with the wavelength. The mean index rises by 0.0216 from 656 to 486 nm, for an Abbe number of 50.1, which doesn't count, since the crystal absorbs at or near those wavelengths.", "Sunlight (AM1.5G) offers 30.4 mA/cm² above the band gap of 1.46 eV, of which a film 500 nm thick on a mirror, with no reflection at its front, absorbs 14.1 by direct transitions. With only the radiative loss of a perfect absorber with that gap, a film's efficiency would be 14.9%.", "A weaker band lies below the main absorption, and the onset at 1 per μm may be either's.", "The remaining notes are on the crystal's structure and ground state.", "The magnetic order is undecided, since the lowest states are too close to rank with confidence. The spins lie 7.1 Å or more apart and hardly couple, so they would be paramagnetic at all but the lowest temperatures.", "The gap depends on the order: in r²SCAN+U+rVV10 and on the same k-points, another state, with a net moment of 2.0 μB per formula unit, has a gap that is 0.28 eV narrower.", "The gap in r²SCAN+U+rVV10 may be too narrow, but a U on Mo or W can also open a gap in a crystal that is really a metal."]}, "run_times": {"this_property": ["HSE06 single point with band energies (18 atoms, 18 k-points, bands at 4 k-points, spin-polarised): 2.4 min on 16 vCPUs (Intel Xeon).", "HSE06 single point with band energies (18 atoms, 18 k-points, bands at 4 k-points, spin-polarised): 79 s on 32 vCPUs (Intel Xeon).", "PBEsol+U single point, 2 runs (18 atoms, 2×2×2 k-mesh, spin-polarised): 9 to 10 s each on 4 vCPUs (AMD EPYC).", "PBEsol+U search for the lowest filling of the orbitals (18 atoms, 2×2×2 k-mesh, spin-polarised, light settings): 50 s on 4 vCPUs (AMD EPYC).", "r²SCAN+U+rVV10 single point with independent-particle optics (18 atoms, 81 k-points, 184 bands, k·p interpolation between the k-points, spin-polarised): 84 s on 16 vCPUs (Intel Xeon).", "r²SCAN+U+rVV10 single point with independent-particle optics (18 atoms, 81 k-points, 1 k-point for the optics, 39 empty bands, spin-polarised): 29 s on 16 vCPUs (AMD EPYC).", "Together these used 1.9 vCPU-hours."]}}